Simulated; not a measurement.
{"step": "MoO(C2H5)F3* → MoO(C2H4)F3* + H*", "face": "Mo(110)", "about": "Part of a network of reactions for the thermal atomic layer deposition of Mo on itself. The slab was cut from the crystal at rev-vdW-DF2's lattice (a = 3.149 Å), and is 6.7 Å thick, with its lowest 50% of atoms held. In rev-vdW-DF2's tests of this slab with Cl, CO and an adatom, a finer k-mesh than the energies' moved an energy of adsorption by up to 0.03 eV (1.5%), a wider cell (where the site was the same) by 0.02 eV (0.8%), and more held layers by 0.02 eV (0.9%), where the percentages are of those energies' mean size. ", "method": "Plane-wave PAW DFT in our DFT code. rev-vdW-DF2 made the structures and vibrations, from starts that learned potentials proposed, and r²SCAN+rVV10, optB88-vdW and RPBE are single points on those structures. optB88-vdW is close kin to rev-vdW-DF2, so their agreement shows little, and RPBE has no dispersion, so it binds large fragments too weakly. A star marks what is adsorbed. Each fragment is alone in its cell on a clean face, where a film that grows is crowded and rough. Energies are electronic, with no zero-point energy unless they say so. The slab is Mo64, with its lowest 32 atoms held, in a cell of 1.12 nm² by 25 Å, with a dipole correction. Its k-mesh is 2×2 shifted for structures and 3×3 for energies, which are extrapolated from a Gaussian smearing of 0.2 eV. Each energy had a search for lower electronic states. rev-vdW-DF2's also tested for a magnet, and the other methods have spin only where it found one. Wavenumbers are with the slab held still, so by the reduced mass the stretch of a bond to one of its atoms is too low, by up to about half where that atom is much the lighter. Reactants and products are each at their lowest found, and apart, from runs that aren't among those timed here. Atoms count as bonded within 1.22 times the sum of their covalent radii plus 0.1 Å, and hollows of different stacking aren't told apart.", "search": "The learned potential PET-MAD began 18 scans and 40 guesses with the bonds half made, and refined the lowest, which it also tried at 24 other places. Another learned potential climbed from 32 copies of the lowest tops. DFT tried 3 of the lowest paths, and a lower one may exist. Moves between sites and conformers are taken to be faster than the step. One calculator jumped between all these structures, which is the likely cause of any warning on its trajectory's energy.", "known_errors": ["Against 15 barriers of small molecules on Ru, Rh, Ir and NiAl, derived from measurements (three are those of functionals that match molecular beams, one of them RPBE), the mean absolute error was 0.41 eV (46% of the mean size) in rev-vdW-DF2, 0.50 (55%) in r²SCAN+rVV10, 0.35 (39%) in optB88-vdW and 0.16 (18%) in RPBE. On average rev-vdW-DF2 put the 7 from the gas 0.56 eV (77%) too low, the 5 splittings on the surface 0.29 eV (31%) too low and the 3 recombinations 0.28 eV (22%) too high. In rev-vdW-DF2, 29 differences between them of over 0.2 eV (0.87 on average) were 58% off, and 86% had the right sign. So rev-vdW-DF2 missed our pass mark (0.2 eV and 25%, with differences under 50% off and 85% right in sign). RPBE met it. Trends between faces are barely tested. No measured case had a halogen, a precursor or a large ligand, or was on Mo or a silicide.", "In all 26 whole reactions that were checked against tabulated enthalpies (of metal halides, carbonyls and RuO₄), all four methods put the way from the gaseous precursor to the film too far uphill, by a mean 1.6 to 1.9 eV a molecule (47% to 57% of the mean size). Their spread doesn't show this error, and how it's shared among the steps is unknown.", "A random 162 steps were searched again on PET-MAD alone, about three times as hard and from another seed. In rev-vdW-DF2 its top was over 0.1 eV lower (about 14% of a typical barrier) in 24, and that much higher in 11. Only 10 of the lower ones were converged saddles that lead to the products, and those were at most 0.5 eV lower.", "As a test of the program alone, VASP made r²SCAN+rVV10 single points on the same structures for 1099 steps of smaller fragments without spin. Its barriers differed from our DFT code's by a mean 0.004 eV (0.6% of their mean size), and by at most 0.03."], "outcome": "The top is a saddle that was converged on DFT's forces, with a negative curvature along its mode. DFT relaxations from its two sides gave the structures before and after it. Those could stop at 0.05 eV/Å, so either may be a shelf and no true minimum.", "top_above_the_reactants_eV": {"rev-vdW-DF2": 0.67, "r²SCAN+rVV10": 0.68, "optB88-vdW": 0.73, "RPBE": 0.8, "range": "0.13 eV, 18% of their mean size (0.06 eV without RPBE)"}, "reaction_energy_eV": {"rev-vdW-DF2": -0.69, "r²SCAN+rVV10": -0.79, "optB88-vdW": -0.55, "RPBE": -0.42, "range": "0.37 eV, 60% of their mean size (0.24 eV without RPBE)", "signs": "agree"}, "rates": {"about": "By transition-state theory, at kT/h over the highest in free energy of the top and the two sides, with no tunnelling, diffusion or count of equivalent paths. Where two fragments meet, a constant is per site, and is to be multiplied by both coverages. The adsorbate's atoms vibrate harmonically on a rigid slab, with imaginary modes and those under 50 cm⁻¹ raised to that, which understates the entropy of what is loosely bound.", "°C": [200, 300, 400], "forward": {"rev-vdW-DF2_zero_point_change_to_the_top_eV": -0.11, "rev-vdW-DF2_prefactor_over_the_top_at_300_°C_per_s": "3.2e+12", "log10_rate_constant_per_s": {"rev-vdW-DF2": [6.5, 7.6, 8.4], "r²SCAN+rVV10": [6.4, 7.5, 8.3], "optB88-vdW": [5.8, 7.0, 7.9], "RPBE": [5.1, 6.5, 7.4], "range": [1.4, 1.1, 1.0], "range_without_RPBE": [0.7, 0.6, 0.5]}}, "backward": {"rev-vdW-DF2_zero_point_change_to_the_top_eV": 0.05, "rev-vdW-DF2_prefactor_over_the_top_at_300_°C_per_s": "1.1e+13", "log10_rate_constant_per_s": {"rev-vdW-DF2": [-2.1, 0.6, 2.5], "r²SCAN+rVV10": [-3.2, -0.3, 1.7], "optB88-vdW": [-1.3, 1.3, 3.1], "RPBE": [-0.5, 1.9, 3.6], "range": [2.7, 2.2, 1.9], "range_without_RPBE": [1.9, 1.6, 1.4]}}}, "in_rev-vdW-DF2": {"apart": {"MoO(C2H5)F3*": "Mo to 4 Mo; C to 1 Mo; H to 1 Mo; F to 1 Mo (×2); O to 3 Mo", "MoO(C2H4)F3*": "Mo to 4 Mo; C to 3 Mo; H to 1 Mo (×2); C to 1 Mo; F to 1 Mo (×2); O to 3 Mo", "H*": "H to 3 Mo"}, "along_the_path": {"before": {"eV_against_the_top_on_the_structures_mesh": -0.42, "parting_C5–H7_Å": 1.1, "bonded": "Mo to 4 Mo; F to 1 Mo (×2); O to 3 Mo"}, "top": {"eV_against_the_top_on_the_structures_mesh": 0.0, "parting_C5–H7_Å": 1.45, "bonded": "Mo to 4 Mo; C to 1 Mo (×2); H to 2 Mo; F to 1 Mo (×2); O to 3 Mo"}, "after": {"eV_against_the_top_on_the_structures_mesh": -0.18, "parting_C5–H7_Å": 2.05, "bonded": "Mo to 4 Mo; C to 1 Mo (×2); H to 3 Mo; F to 1 Mo (×2); O to 3 Mo"}}, "at_the_top": {"bonds_to_the_slab_Å": {"Mo1–Mo(s)": [2.46, 2.87, 2.9, 2.9], "C2–Mo(s)": [2.39], "C5–Mo(s)": [2.38], "H7–Mo(s)": [1.86, 2.1], "F10–Mo(s)": [2.15], "F11–Mo(s)": [2.11], "O12–Mo(s)": [2.09, 2.1, 2.15]}, "own_bonds_Å": {"Mo1–C2": 2.38, "C2–C5": 1.46, "Mo1–F9": 1.9, "Mo1–F10": 2.07, "Mo1–F11": 2.06, "Mo1–O12": 2.17}, "bader_charge_e": -2.05, "bader_charges_e": {"Mo1": 1.47, "C2": -0.29, "C5": -0.14, "F9": -0.62, "F10": -0.68, "F11": -0.68, "O12": -1.08}, "work_function_eV": {"clean": 4.84, "with_it": 4.73}, "d_band_centre_of_the_bonded_atoms_when_clean_eV": -0.21, "largest_move_of_a_slab_atom_Å": 0.5, "wavenumbers_cm-1": "712i 78 93 104 123 161 190 197 207 215 274 286 322 337 377 401 410 432 457 468 579 591 667 886 1006 1037 1085 1109 1210 1358 1399 1461 2808 2967 3043 3076", "structure_Å": "Mo1 0.00 0.00 2.11; C2 1.18 -1.93 2.82; H3 1.15 -1.16 3.63; H4 0.46 -2.73 3.00; C5 2.56 -2.37 2.60; H6 3.35 -1.71 2.98; H7 3.12 -2.57 1.27; H8 2.76 -3.42 2.85; F9 0.50 1.39 3.31; F10 -1.87 0.87 2.28; F11 -1.32 -1.59 2.15; O12 2.06 0.19 1.45; Mo(s) -1.09 -1.74 0.05; Mo(s) -1.92 0.91 0.13; Mo(s) 1.68 -1.69 0.49; Mo(s) 0.78 0.96 -0.02; Mo(s) 4.53 -1.73 -0.05; Mo(s) 3.53 0.84 0.08"}}, "run_times": ["a search for a fragment's poses with the learned potential PET-MAD (76 atoms): 891 s on 16 vCPUs (Intel Xeon).", "a search for a step's saddles with the learned potential PET-MAD (76 atoms): 691 s on 16 vCPUs (Intel Xeon).", "rev-vdW-DF2 search for a saddle and its ends in our DFT code, with the learned potential PET-MAD choosing the steps, 2 runs (76 atoms): 149 to 1,178 s each on 16 vCPUs (AMD EPYC).", "rev-vdW-DF2 relaxation of a slab in our DFT code (64 atoms): 29 s on 16 vCPUs (AMD EPYC).", "rev-vdW-DF2 single point on a slab in our DFT code, with a search for lower electronic states, 3 runs (64 to 76 atoms): 20 to 300 s each on 16 vCPUs (AMD EPYC).", "r²SCAN+rVV10 single point on a slab in our DFT code, with a search for lower electronic states, 2 runs (64 to 76 atoms): 166 to 627 s each on 16 vCPUs (AMD EPYC, Intel Xeon).", "optB88-vdW single point on a slab in our DFT code, with a search for lower electronic states, 2 runs (64 to 76 atoms): 41 to 56 s each on 16 vCPUs (AMD EPYC).", "RPBE single point on a slab in our DFT code, with a search for lower electronic states, 2 runs (64 to 76 atoms): 45 to 46 s each on 16 vCPUs (AMD EPYC).", "searches for saddles and their ends with a learned potential, and not DFT (76 atoms): 31 s on one shared H100.", "rev-vdW-DF2 force constants of an adsorbate by finite differences in our DFT code, 2 runs (76 atoms): 730 to 2,734 s each on 16 vCPUs (Intel Xeon)."]}